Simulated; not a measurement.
{"formula": "RbPdScCl6", "space_group": "P312", "property": "effective masses", "method": {"name": "r²SCAN+rVV10 without spin–orbit coupling or phonons, as the bare bands' conductivity masses, averaged over each edge's carriers at 300 K", "program": "The DFT code and BoltzTraP2 26.3.1"}, "notes": ["A carrier's mass is the harmonic mean over directions.", "The distance to the next band is the least at one k-point, among the states within 0.1 eV of the edge.", "A density-of-states mass is that of one band with both spins which would hold as many carriers.", "The moments are held in their order, which a real crystal may have lost at 300 K. Another order, even of nearly the same energy, can halve or double a heavy mass.", "Coordinates of k are in the reciprocal axes of the conventional cell.", "The remaining notes are on the crystal's structure and ground state.", "Without a U, the gap in r²SCAN+rVV10 of a compound with moments on an open d shell can be several times too narrow.", "r²SCAN+rVV10 can choose the wrong magnetic order, or give one to a crystal that really has none."], "caution": "Some of these results are doubtful; see the notes after them.", "values": {"electron_mass_mₑ": 11, "electron_masses_by_direction_mₑ": {"in the ab plane": 8.8, "along c": 18}, "electron_density_of_states_mass_mₑ": 7.5, "effective_density_of_conduction_states_at_300_K_per_cm3": 5.1e+20, "conduction_bottom_at": "near k = (0.66, −0.32, 0.33)", "distance_to_the_next_conduction_band_of_its_spin_eV": 0.0, "distance_to_the_conduction_bottom_of_the_other_spin_eV": 1.72, "hole_mass_mₑ": 12, "hole_masses_by_direction_mₑ": {"in the ab plane": 9.4, "along c": 27}, "hole_density_of_states_mass_mₑ": 10, "effective_density_of_valence_states_at_300_K_per_cm3": 8.2e+20, "valence_top_at": "near k = (0.32, 0.32, 0.2)", "distance_to_the_next_valence_band_of_its_spin_eV": 0.0, "distance_to_the_valence_top_of_the_other_spin_eV": 0.74}, "structure": {"cell": {"a": 6.442, "c": 7.317}, "sites": [["Rb", "1a", 0, 0, 0], ["Pd", "1d", "1/3", "2/3", 0.5], ["Sc", "1f", "2/3", "1/3", 0.5], ["Cl", "6l", 0.3659, 0.0037, 0.6963]], "relaxed_in": "r²SCAN+rVV10", "starting_structure": "a calculated one from the Alexandria database"}, "ground_state": {"method": "r²SCAN+rVV10", "program": "dft", "energy_above_hull_meV_per_atom": 62, "magnetic_order": "ferromagnetic", "kind_of_order_is_decided_in_this_method": false}, "notes_on_the_results": {"notes": ["HSE06 puts the valence top near k = (0, 0, 0.21), so the holes' masses may differ from these.", "The gap of these bands, 1.45 eV, is well under HSE06's, 2.65, so their edges may be other states than the real ones, or have other shapes.", "The remaining notes are on the crystal's structure and ground state.", "The magnetic order is undecided, since the lowest states are too close to rank with confidence."], "on_the_method": {"known_error": "We have no test on magnets or on bands as narrow as its electrons' and holes', whose masses depend strongly on the functional, and whose real carriers often hop as small polarons."}}, "run_times": {"this_property": ["r²SCAN+rVV10 single point with band energies, 5 runs (9 atoms, 192 k-points, spin-polarised): from 12 s (bands at 40 k-points) to 58 s (bands at 185 k-points) on 16 vCPUs, summing to 2.1 min.", "BoltzTraP2, band interpolation and Boltzmann transport (9 atoms, 4 bands, 185 irreducible k-points): 3 s on 4 vCPUs (Intel Xeon).", "Together these used 33 vCPU-minutes."]}}